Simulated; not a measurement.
{"conductor": "Mo3Al (A15)", "space_group": "Pm-3n (223)", "shape": "a free-standing (100) film with both faces ending in Al and Mo", "atoms_in_the_bare_cut's_repeat": "AlMo2", "nominal_thickness_nm_at_r²SCAN's_lattice": 0.19, "series": ["The (100) films of Mo3Al (A15) with both faces ending in Al and Mo"], "about": "The ballistic conductance counts the channels that are open along the current, with the atoms at rest. It's the most that this perfect periodic structure could pass, with ideal contacts, and isn't a resistivity: a real line conducts far less once it's longer than a mean free path, and roughness can scatter its surface's states most.", "method": "Plane-wave PAW DFT in VASP, in r²SCAN, PBEsol and RPBE, at 450 eV, with the datasets Al and Mo_pv, about 15 Å of vacuum and no dipole correction. The structure is r²SCAN's, and in PBEsol and RPBE it's scaled evenly to that method's own bulk volume, without being relaxed again. The self-consistent run, which gives the work function, has a Gaussian smearing of 0.06 eV, and k-points that span 60 Å or more. In its fixed potential we took the bands and their slopes at 716 k-points in r²SCAN, on a mesh that is 3 times as fine near the Fermi level. Our own script then continued each level linearly across its cell of that mesh, found the chemical potential at 300 K, and averaged the number of open channels over the electrons' energies. The bulk's values are calculated likewise, along the same direction. The nominal thickness is that of a layer that holds the conductor's atoms at the bulk's mean volume for an atom. The excess energy is at 0 K, over as much of the bulk crystal as its atoms make, with the rest as Al metal. That is a lower bound, as the conductor may form a richer compound before it can stand beside that element. 1 fΩ m² is 10⁻¹⁵ Ω m², and one quantum is 77.5 µS.", "structure_found_by": "It's a flat cut through the crystal. It keeps r²SCAN's bulk lattice along its plane, in the shortest repeat. PBEsol relaxed all its atoms, both as cut and from a shaken start with no symmetry. The shaken one ended no lower, to within 4 meV, so r²SCAN then relaxed the other. Longer repeats and other packings weren't searched, so it needn't be the lowest form, and a real film might reconstruct or break up. r²SCAN's relaxation has 0.1 eV of smearing, and k-points that span 40 Å or more. With those it also tried a start with parallel moments and one with mixed signs. The cell is 0.072 eV lower with moments, so it was relaxed again with them, and the other methods start from those. Each method's final run also started from larger moments, whose state is taken, with no further relaxation, if it's over 3 meV lower. Another magnetic order may be lower still.", "tests": "Our sums gave free electrons' exact conductance within 1% in one, two and three dimensions, but they can miscount at a node or a small gap, usually upwards, unless the mesh there is very fine. Several metals' bulk conductances are within about 1% of those that a second code, our DFT code, gave by another method, and CoSi's and CuAl2's within 3%. A finer mesh moved most tested bulks' by at most about 1%. In seven films, of Cu, Ru, Mo, NiAl, MoP, CoSi and NbAs, a cutoff of 600 eV, 5 Å more vacuum, denser k-points or a finer mesh for the bands moved r²SCAN's conductance by at most 1.1%, its excess energy by 0.4% and its work function by 0.03 eV (0.7%). ", "lab_check": "The conductance hasn't been checked against measurements. The work functions missed our check, on 24 clean faces of ten elements, in films of 1.5 nm or more, against Derry, Kern and Worth's recommended values (as arXiv:1902.07811 quotes them). On average r²SCAN's were 0.28 eV (5.9%) off, PBEsol's 0.20 eV (4.2%) and RPBE's 0.41 eV (8.7%), mostly too low, where our mark was 5%. Their changes between faces were 38 to 43% off, against a mark of 35%, though about 89% had the right sign.", "doubts": ["Some of these results are doubtful; see the notes after them."], "results": {"r²SCAN": {"ballistic_conductance_along": {"[010]": {"in_quanta_of_2e2_over_h_per_nm_of_width": 4.61, "per_area_of_the_cross_section_per_fOhm_m2": 1.92, "the_bulk's_per_fOhm_m2": 0.575, "over_the_bulk's": 3.34, "quanta_with_the_chemical_potential_shifted_by_eV": {"-0.2": 3.53, "-0.1": 3.89, "+0.1": 5.46}, "percent_in_the_up_spin": 50, "conductivity_over_the_bulk's_if_all_states_had_one_lifetime": 7.02}, "[001]": {"in_quanta_of_2e2_over_h_per_nm_of_width": 1.65, "per_area_of_the_cross_section_per_fOhm_m2": 0.691, "the_bulk's_per_fOhm_m2": 0.575, "over_the_bulk's": 1.2, "quanta_with_the_chemical_potential_shifted_by_eV": {"-0.2": 1.32, "-0.1": 1.44, "+0.1": 1.66, "+0.2": 1.59}, "percent_in_the_up_spin": 50, "conductivity_over_the_bulk's_if_all_states_had_one_lifetime": 1.09}}, "density_of_states_at_the_chemical_potential_per_eV_and_atom_of_the_conductor": 0.877, "the_bulk's_density_of_states": 0.425, "work_function_eV": 4.09, "excess_energy_eV_per_atom": 2.732, "excess_energy_per_nominal_surface_J_m2": 2.68, "moments_in_the_atoms'_spheres_muB": {"least": -1.69, "most": 1.69, "sum": 0.0}}, "PBEsol": {"lengths_scaled_by": 0.9939, "ballistic_conductance_along": {"[010]": {"in_quanta_of_2e2_over_h_per_nm_of_width": 4.55, "per_area_of_the_cross_section_per_fOhm_m2": 1.91, "the_bulk's_per_fOhm_m2": 0.556, "over_the_bulk's": 3.43, "quanta_with_the_chemical_potential_shifted_by_eV": {"-0.2": 3.55, "-0.1": 3.65, "+0.1": 5.66, "+0.2": 5.41}, "percent_in_the_up_spin": 50, "conductivity_over_the_bulk's_if_all_states_had_one_lifetime": 6.65}, "[001]": {"in_quanta_of_2e2_over_h_per_nm_of_width": 2.74, "per_area_of_the_cross_section_per_fOhm_m2": 1.15, "the_bulk's_per_fOhm_m2": 0.556, "over_the_bulk's": 2.07, "quanta_with_the_chemical_potential_shifted_by_eV": {"-0.2": 1.86, "-0.1": 1.78, "+0.1": 4.43, "+0.2": 5.14}, "percent_in_the_up_spin": 50, "conductivity_over_the_bulk's_if_all_states_had_one_lifetime": 1.63}}, "density_of_states_at_the_chemical_potential_per_eV_and_atom_of_the_conductor": 1.7, "the_bulk's_density_of_states": 0.406, "work_function_eV": 4.24, "excess_energy_eV_per_atom": 2.895, "excess_energy_per_nominal_surface_J_m2": 2.87, "moments_in_the_atoms'_spheres_muB": {"least": -0.52, "most": 0.52, "sum": 0.0}}, "RPBE": {"lengths_scaled_by": 1.0081, "ballistic_conductance_along": {"[010]": {"in_quanta_of_2e2_over_h_per_nm_of_width": 4.46, "per_area_of_the_cross_section_per_fOhm_m2": 1.85, "the_bulk's_per_fOhm_m2": 0.564, "over_the_bulk's": 3.28, "quanta_with_the_chemical_potential_shifted_by_eV": {"-0.2": 3.52, "-0.1": 3.67, "+0.1": 5.69, "+0.2": 5.33}, "percent_in_the_up_spin": 50, "conductivity_over_the_bulk's_if_all_states_had_one_lifetime": 6.9}, "[001]": {"in_quanta_of_2e2_over_h_per_nm_of_width": 1.71, "per_area_of_the_cross_section_per_fOhm_m2": 0.707, "the_bulk's_per_fOhm_m2": 0.564, "over_the_bulk's": 1.26, "quanta_with_the_chemical_potential_shifted_by_eV": {"-0.2": 1.45, "-0.1": 1.48, "+0.1": 2.49, "+0.2": 3.71}, "percent_in_the_up_spin": 50, "conductivity_over_the_bulk's_if_all_states_had_one_lifetime": 1.13}}, "density_of_states_at_the_chemical_potential_per_eV_and_atom_of_the_conductor": 1.1, "the_bulk's_density_of_states": 0.461, "work_function_eV": 3.93, "excess_energy_eV_per_atom": 2.455, "excess_energy_per_nominal_surface_J_m2": 2.37, "moments_in_the_atoms'_spheres_muB": {"least": -1.26, "most": 1.26, "sum": 0.0}}, "PBEsol+SOC": {"no_result": "It's magnetic in PBEsol, and we added spin–orbit coupling only where there are no moments."}}, "agreement_on_the_conductance_per_area": {"[010]": {"range_across_methods_as_percent_of_their_mean": 4, "it_is": "above the bulk's in every method"}, "[001]": {"range_across_methods_as_percent_of_their_mean": 54, "it_is": "above the bulk's in every method"}}, "inside_the_film": {"about": "In r²SCAN. The shares of the conductance along [010] weigh each state by its projections on the atoms' spheres, which favour d orbitals.", "layers": 1, "percent_of_the_conductance_by_layer_from_the_top": [["AlMo2", 100.0]]}, "structure_in_r²SCAN": {"repeat_A": [[4.9501, 0.0, 0.0], [0.0, 4.9501, 0.0]], "currents'_directions": {"[010]": [1.0, 0.0, 0.0], "[001]": [0.0, 1.0, 0.0]}, "atoms_A": [["Mo", 2.475, 3.894, 7.5], ["Mo", 2.475, 1.056, 7.5], ["Al", 0.0, 0.0, 7.5]], "their_moments_muB": [-1.69, 1.69, 0.0]}, "notes_on_the_results": {"doubts": ["It has moments in r²SCAN, unlike the bulk in these runs. r²SCAN tends to overestimate a metal's moments, so they may be too large or spurious.", "The methods differ by over half on the largest moment, which is part of their spread.", "In PBEsol the conductance changes by over half within 0.1 eV of the chemical potential, so a small error in the levels would move it much."]}, "run_times": ["r²SCAN relaxation of a bulk crystal, in VASP, 4 runs (1 to 8 atoms): 12 to 125 s each on 16 vCPUs (AMD EPYC).", "r²SCAN bands of a bulk crystal, in VASP (8 atoms): 304 s on 32 vCPUs (AMD EPYC).", "PBEsol relaxation of a bulk crystal, in VASP, 4 runs (1 to 8 atoms): 6 to 59 s each on 16 vCPUs (AMD EPYC, Intel Xeon).", "PBEsol bands of a bulk crystal, in VASP (8 atoms): 100 s on 32 vCPUs (AMD EPYC).", "RPBE relaxation of a bulk crystal, in VASP, 4 runs (1 to 8 atoms): 6 to 46 s each on 16 vCPUs (AMD EPYC, Intel Xeon).", "RPBE bands of a bulk crystal, in VASP (8 atoms): 127 s on 32 vCPUs (Intel Xeon).", "PBEsol bands with spin–orbit coupling of a bulk crystal, in VASP (8 atoms): 457 s on 32 vCPUs (Intel Xeon).", "PBEsol relaxation of a film, in VASP, 2 runs (3 atoms): 71 to 136 s each on 16 vCPUs (AMD EPYC, Intel Xeon).", "r²SCAN relaxation of a film, in VASP, 2 runs (3 atoms): 131 to 497 s each on 16 vCPUs (AMD EPYC).", "r²SCAN single point of a film, in VASP, 3 runs (3 atoms): 186 to 238 s each on 16 vCPUs (AMD EPYC, Intel Xeon).", "r²SCAN bands of a film, in VASP (3 atoms): 1,862 s on 16 vCPUs (Intel Xeon).", "r²SCAN single point of a bulk crystal, in VASP, 2 runs (1 to 8 atoms): 20 to 299 s each on 16 vCPUs (AMD EPYC).", "PBEsol bands of a film, in VASP (3 atoms): 1,332 s on 16 vCPUs (AMD EPYC).", "PBEsol single point of a film, in VASP (3 atoms): 99 s on 16 vCPUs (AMD EPYC).", "PBEsol single point of a bulk crystal, in VASP, 2 runs (1 to 8 atoms): 5 to 150 s each on 16 vCPUs (AMD EPYC, Intel Xeon).", "RPBE bands of a film, in VASP (3 atoms): 866 s on 16 vCPUs (AMD EPYC).", "RPBE single point of a film, in VASP (3 atoms): 79 s on 16 vCPUs (AMD EPYC).", "RPBE single point of a bulk crystal, in VASP, 2 runs (1 to 8 atoms): 37 to 211 s each on 16 vCPUs (AMD EPYC)."]}